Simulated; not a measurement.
{"film": "amorphous Y₂O₃", "guest": "Pb", "charge": "+2", "method": "Plane-wave PAW DFT in our DFT code, at Γ, in fixed periodic cells with one added atom of the guest. Many starts were proposed by a learned potential, and r²SCAN found every structure here, with a cutoff of 330 eV, coarse grids and a held total spin. Energies are single points at those structures, with a free spin and the program's search for lower electronic states, in r²SCAN, r²SCAN+rVV10 and PBEsol at 570 eV, and in HSE06 and DD-PBE0 at 510 eV. (The cutoffs are smooth, and the program's warnings quote their upper ends, 10% higher.) Another method may prefer another site, spin or path than r²SCAN's. DD-PBE0 is PBE0 with 1/ε∞ of exact exchange, here 0.26. A full shell with a wide gap was tested for a magnetic state only in r²SCAN. There is no spin–orbit coupling, and no thermal or zero-point term. A cell's highest filled and lowest empty Kohn–Sham levels are given where they lie at the guest, shifted for its images, which can put them outside the gap.", "cells": "The film is modelled by 6 periodic cells, with no surface, which were chosen from 12 for a low energy and a wide gap. First the learned potential PET-MAD-S 1.6 quenched them from the melt at a median rate of about 600 K/ps, with springs to keep hot anions from pairing. r²SCAN, in an earlier build of our DFT code, then aged each by keeping whichever of over 100 local disturbances lowered it, and r²SCAN+rVV10 relaxed it to zero stress. This record uses 1 of them. Cell 1 is left out, as its film partly crystallised during the searches.", "check_against_measurements": "This film and charge haven't been checked. In the method's main check, which it missed, singly charged ions' barriers in SiO₂ and As₂Se₃ were about a quarter too low. Six looser comparisons were from 56% too low to 31% too high, and four disputed or doubtful measurements were missed by factors of 2 to 9.", "known_errors": "Cells' barriers scatter by a median 21% of their mean. A missed chain leaves a barrier too high, and a missed site too low. Searched twice as hard from another seed, 11 barriers under 2.8 eV moved by a mean of 7% (37% at worst). Higher ones are usually too high: 11 moved by a mean of 12% (39% at worst), mostly downwards. The RPA, at r²SCAN's structures, differed from 113 full shells' barriers by a mean of 4%, and VASP's r²SCAN from 14 barriers by 1%. In cells four times as large, 9 barriers at charge +1 moved by a mean of 1.4%, and 3 other saddles weren't found again. Real films have rarer and deeper traps, and other defects, than a few small cells do.", "film_alone": {"atoms_in_a_cell": {"O": 63, "Y": 42}, "density_g_per_cm3": 5.19, "r²SCAN_permittivity_at_Γ_as_a_median_of_three_cells": {"static": 17.87, "optical": 3.85}, "gap_at_Γ_eV": {"r²SCAN": 4.22, "r²SCAN+rVV10": 4.15, "PBEsol": 3.64, "HSE06": 5.21, "DD-PBE0": 6.03}}, "definitions": "A cell's barrier is the highest top on the lowest chain of hops found that takes the guest from its lowest site to a site at least 10 Å away, and counts from the lowest site. The search, in r²SCAN, pulled the guest from the low sites in many directions, ran elastic bands between some of them, converged the saddles that mattered, and relaxed to both sides of each. The other methods were run only at the first site and r²SCAN's one or two highest tops, so they can miss their own highest. It's that atom's own barrier, with no field and no other defect. The charge is the whole cell's, and the barrier has no correction for its images. The film's strain energy is that of its atoms as they stand, with the guest taken away, over the untouched film. Its lasting change compares the last site with the first, each emptied and relaxed. Two of the film's atoms count as bonded up to 0.33 Å over their covalent radii's sum, unless both are Si, Ge, B or P and they share two or more N, O or C neighbours. A bond is listed as broken or made only if their distance also changes by over 0.5 Å, and a metal's contacts with metals, Si or Ge aren't listed.", "this_charge's_mean_energy_over_the_stablest_at_mid-gap_eV": {"r²SCAN": 0.0, "HSE06": 0.0}, "mean_barrier_eV": {"r²SCAN+rVV10": 3.21, "PBEsol": 2.91, "HSE06": 3.05, "DD-PBE0": 3.06}, "methods_spread_percent_of_r²SCAN's": 9, "rates": {"about": "log₁₀ of the rate a second of such a move, from each method's mean barrier, with an assumed prefactor of 10¹³ a second, no field, and the film and the charge unchanged. An error of 0.2 eV is 1.5 powers of ten at 400 °C.", "100 °C": {"r²SCAN": -30.1, "r²SCAN+rVV10": -30.4, "PBEsol": -26.3, "HSE06": -28.2, "DD-PBE0": -28.3, "r²SCAN's_slowest_and_fastest_cells": [-30.0, -30.0]}, "400 °C": {"r²SCAN": -10.9, "r²SCAN+rVV10": -11.0, "PBEsol": -8.8, "HSE06": -9.8, "DD-PBE0": -9.9, "r²SCAN's_slowest_and_fastest_cells": [-10.9, -10.9]}}, "by_cell": {"cell 2": {"search": "5 paths that a learned potential proposed, 201 pulls and 15 bands met 103 sites and 18 converged saddles, in 9,047 force calls, of which the last 4,899 gained little or nothing.", "barrier_eV": {"r²SCAN+rVV10": 3.21, "PBEsol": 2.91, "HSE06": 3.05, "DD-PBE0": 3.06}, "r²SCAN": {"lowest_site": {"film's_bonds_changed": {"broken": {"Y–O": 6}, "made": {"Y–O": 6}}, "neighbours_Å": "O 2.24, O 2.25, O 2.52, O 2.59, O 2.67, Y 3.22", "guest's_Bader_charge_e": 1.15, "cell's_moment_μB": 0, "highest_filled_level": {"over_the_film's_valence_edge_eV": -0.33, "share_on_the_guest": 0.16}, "lowest_empty_level": {"over_the_film's_valence_edge_eV": 3.6, "share_on_the_guest": 0.31}, "film's_strain_energy_eV": 2.49, "atoms_within_3.6_Å_of_the_guest_xyz": "O 0.16 -1.98 1.03; O -0.01 -1.24 -1.88; O -2.30 -1.01 0.14; O -0.60 1.03 2.30; O -1.91 1.64 -0.88; Y 1.31 -0.61 2.80; Y -1.29 0.31 -2.89; O 0.70 3.10 0.33; Y -2.75 1.08 1.29; Y 2.48 2.04 -0.26; Y -1.14 -2.92 -0.89; O 2.89 0.85 1.55; O 3.23 0.23 -1.38; Y -1.78 -2.16 2.24"}, "highest_top": {"distance_from_the_lowest_site_Å": 2.3, "film's_bonds_changed_since_then": {"broken": {"Y–O": 6}, "made": {"Y–O": 7}}, "neighbours_Å": "O 2.12, O 2.17, O 2.38, O 2.67, Y 2.87", "guest's_Bader_charge_e": 1.18, "cell's_moment_μB": 0, "highest_filled_level": {"over_the_film's_valence_edge_eV": -0.17, "share_on_the_guest": 0.17}, "lowest_empty_level": {"over_the_film's_valence_edge_eV": 3.43, "share_on_the_guest": 0.27}, "film's_strain_energy_eV": 5.65, "atoms_within_3.6_Å_of_the_guest_xyz": "O -0.90 -1.81 -0.65; O -0.64 -0.44 2.03; O 1.75 -1.58 0.33; O 0.28 2.05 -1.69; Y 0.79 2.69 0.58; O 1.93 1.31 1.85; Y 0.34 -2.45 1.75; Y 1.06 -2.64 -1.58; Y -2.48 -1.13 -2.01; O 2.16 -0.97 -2.51"}, "hops": [{"neighbours_at_the_top_Å": "O 2.12, O 2.17, O 2.38, O 2.67, Y 2.87", "next_site_eV": 1.48, "neighbours_there_Å": "O 2.12, O 2.20, O 2.29, Y 3.04, Y 3.36", "guest_moves_Å": 3.9, "film's_largest_move_Å": 1.8}, {"top_eV": 2.21, "neighbours_at_the_top_Å": "O 2.10, O 2.30, O 2.47, Y 2.87, Y 3.02", "next_site_eV": 0.09, "neighbours_there_Å": "O 2.20, O 2.21, O 2.43, O 2.58, Y 3.14, Y 3.35", "guest_moves_Å": 0.5, "film's_largest_move_Å": 2.3, "lesser_sites_passed": 1}, {"top_eV": 1.29, "neighbours_at_the_top_Å": "O 2.14, O 2.16, O 2.20, Y 2.86", "next_site_eV": 0.76, "neighbours_there_Å": "O 2.17, O 2.22, O 2.32, O 2.63, Y 3.21", "guest_moves_Å": 2.6, "film's_largest_move_Å": 1.7, "lesser_sites_passed": 1}, {"top_eV": 2.17, "neighbours_at_the_top_Å": "O 2.17, O 2.29, O 2.37, O 2.51, Y 3.00, Y 3.16", "next_site_eV": 0.93, "neighbours_there_Å": "O 2.31, O 2.32, O 2.46, O 2.69, Y 2.94", "guest_moves_Å": 3.4, "film's_largest_move_Å": 2.4, "lesser_sites_passed": 5}, {"top_eV": 2.98, "neighbours_at_the_top_Å": "O 2.19, O 2.29, O 2.42, O 2.52, O 2.69, Y 2.90, Y 3.14", "next_site_eV": 1.89, "neighbours_there_Å": "O 2.19, O 2.30, O 2.38, O 2.56", "guest_moves_Å": 3.2, "film's_largest_move_Å": 2.9, "lesser_sites_passed": 5}, {"top_eV": 2.44, "neighbours_at_the_top_Å": "O 2.17, O 2.19, O 2.44, O 2.49, Y 3.00, Y 3.04", "next_site_eV": 0.93, "neighbours_there_Å": "O 2.21, O 2.23, O 2.69, Y 2.97, Y 3.17", "guest_moves_Å": 2.9, "film's_largest_move_Å": 1.7, "lesser_sites_passed": 1}], "film's_bonds_changed_at_the_end": {"broken": {"Y–O": 5}, "made": {"Y–O": 4}}, "lasting_change_in_the_film_eV": 0.05}}}, "run_times": ["further relaxations at one charge, in r²SCAN at the searches' cutoff, in our DFT code (106 atoms): 86 s on one H100.", "a stretch of the search for hops, in r²SCAN at the searches' cutoff, in our DFT code, 2 runs (106 atoms): 433 to 512 s each on one H100.", "searches for saddles and their ends with a learned potential, and not DFT, 2 runs (106 atoms): 695 to 720 s each on one shared H100.", "saddles from proposed paths, in r²SCAN at the searches' cutoff, in our DFT code (106 atoms): 123 s on one H100.", "bands that could complete a lower chain, in r²SCAN at the searches' cutoff, in our DFT code (106 atoms): 63 s on one H100.", "single points in r²SCAN, with the search for lower states, in our DFT code, 4 runs (105 to 106 atoms): 144 to 671 s each on 8 vCPUs (AMD EPYC 9755).", "single points in r²SCAN, then r²SCAN+rVV10, then PBEsol, with the search for lower states, in our DFT code, 2 runs (106 atoms): 227 to 250 s each on 8 vCPUs (AMD EPYC 9755).", "single points in HSE06, then DD-PBE0, with the search for lower states, in our DFT code, 2 runs (106 atoms): 16 to 21 s each on one H100.", "relaxations of the film with the guest taken out, in r²SCAN at the searches' cutoff, in our DFT code (105 atoms): 305 s on 4 vCPUs (AMD EPYC 9755)."]}